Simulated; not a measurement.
{"formula": "LiPbSb", "space_group": "P4/nmm", "property": "Bader charges", "method": {"name": "r²SCAN+rVV10, with Bader's analysis of the density", "program": "our DFT code", "known_error": "In our tests on over 100 crystals, our DFT code's and VASP's mean charges of an element differed by 0.01 e in the median, and by about 0.3 e at most, in perchlorates, where our DFT code's match a calculation with all the electrons."}, "notes": ["A Bader charge is not an oxidation state: in a salt it's usually smaller, and in an alloy it also counts how the atoms share the space.", "Our own script averages the atoms' charges, and gives any maximum of the density on a bond between two like atoms of a non-metal or metalloid to those atoms.", "The values leave out spin–orbit coupling.", "The remaining notes are on the crystal's structure and ground state.", "Without spin–orbit coupling, the gap in r²SCAN+rVV10 of a compound of Pb, Bi or Po can be far wider than the real one, as it is in PbTe and Bi₂Te₃.", "With spin–orbit coupling a gap in r²SCAN+rVV10 is usually too narrow, so it needn't be nearer the real one than the gap without."], "values": {"mean_charges_e": {"Li": 0.87, "Pb": 0.34, "Sb": -1.21}, "mean_basin_volumes_Å3": {"Li": 3.9, "Pb": 30.8, "Sb": 41.8}}, "structure": {"origin_choice": 2, "cell": {"a": 4.684, "c": 6.969}, "sites": [["Li", "2a", 0.75, 0.25, 0], ["Pb", "2c", 0.25, 0.25, 0.3248], ["Sb", "2c", 0.25, 0.25, 0.76]], "relaxed_in": "r²SCAN+rVV10", "starting_structure": "a calculated one from the Open Quantum Materials Database"}, "ground_state": {"method": "r²SCAN+rVV10", "program": "our DFT code", "energy_above_hull_meV_per_atom": 0, "magnetic_order": "none"}, "run_times": {"this_property": ["Our DFT code, r²SCAN+rVV10 single point with Bader charges (6 atoms, 256 k-points): 7 s on 4 vCPUs (AMD EPYC)."]}}